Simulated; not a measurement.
{"formula": "C10H21Br2N3", "space_group": "P2_1", "property": "refractive index and optical absorption", "method": {"name": "r²SCAN+rVV10 by independent particles, moved to HSE06's gap, without excitons, local fields, phonons or spin–orbit coupling", "program": "dft", "known_error": "In our tests on three crystals of molecules or rare-gas atoms the refractive index was 6 to 9% too high, partly because their relaxed cells are denser than the measured ones."}, "notes": ["The onsets rest on HSE06's gap, which is too narrow in such crystals, and leave out excitons, which lower a real edge and so take back much of that error, or reverse it. In our two tests, that gap lay 0.3 and 0.4 eV above the measured edge of absorption.", "Coordinates of k are in the reciprocal axes of the conventional cell.", "The remaining notes are on the crystal's structure and ground state.", "In a crystal of molecules, the gap in r²SCAN+rVV10 was typically 35 to 45% narrower than by G₀W₀ in our tests."], "caution": "Some of these results are doubtful; see the notes after them.", "structure": {"cell": {"a": 5.843, "b": 10.949, "c": 10.898, "beta": 93.66}, "sites": [["C", "2a", 0.0262, 0, 0.391], ["C", "2a", 0.0299, 0.4597, 0.1739], ["C", "2a", 0.1075, 0.794, 0.1081], ["C", "2a", 0.1124, 0.9391, 0.9277], ["C", "2a", 0.1648, 0.112, 0.3597], ["C", "2a", 0.1545, 0.917, 0.4841], ["C", "2a", 0.1714, 0.8839, 0.2096], ["C", "2a", 0.1881, 0.3181, 0.0633], ["C", "2a", 0.203, 0.5384, 0.5618], ["C", "2a", 0.4106, 0.3757, 0.2561], ["H", "2a", 0.0135, 0.5224, 0.249], ["H", "2a", 0.0173, 0.2275, 0.863], ["H", "2a", 0.0658, 0.1688, 0.2928], ["H", "2a", 0.0511, 0.8368, 0.5035], ["H", "2a", 0.1322, 0.3533, 0.7064], ["H", "2a", 0.1337, 0.4831, 0.7862], ["H", "2a", 0.1734, 0.5879, 0.4753], ["H", "2a", 0.1894, 0.969, 0.5686], ["H", "2a", 0.2033, 0.1639, 0.444], ["H", "2a", 0.2614, 0.7443, 0.0855], ["H", "2a", 0.2644, 0.9618, 0.1753], ["H", "2a", 0.2747, 0.9802, 0.9579], ["H", "2a", 0.2863, 0.8359, 0.2759], ["H", "2a", 0.2958, 0.5984, 0.6277], ["H", "2a", 0.31, 0.4589, 0.5458], ["H", "2a", 0.306, 0.2491, 0.0346], ["H", "2a", 0.3272, 0.0883, 0.3217], ["H", "2a", 0.3188, 0.8857, 0.4536], ["H", "2a", 0.3501, 0.3528, 0.3458], ["H", "2a", 0.4749, 0.8043, 0.773], ["H", "2a", 0.4973, 0.4641, 0.2613], ["N", "2a", 0.0097, 0.8508, 0.9953], ["N", "2a", 0.03, 0.4284, 0.7267], ["N", "2a", 0.2148, 0.383, 0.1668], ["Br", "2a", 0.3485, 0.19, 0.6907], ["Br", "2a", 0.3718, 0.5903, 0.9084]], "relaxed_in": "r²SCAN+rVV10", "starting_structure": "a measured one from the Crystallography Open Database"}, "values": {"refractive_index_at_long_wavelengths": 1.64, "electronic_permittivity": 2.71, "refractive_index_at_589_nm": 1.67, "refractive_index_at_589_nm_by_polarisation": {"at 42° from c": 1.64, "along b": 1.65, "at 46° from a": 1.71}, "birefringence_at_long_wavelengths": 0.069, "birefringence_at_589_nm": 0.074, "abbe_number": 42, "onset_of_direct_absorption_at_1_per_μm_eV": 5.24, "onset_above_band_gap_eV": 0.03, "onset_of_direct_absorption_at_10_per_μm_eV": 5.57, "direct_absorption_at_589_nm_per_μm": 0, "efficiency_of_an_ideal_solar_cell_0.5_μm_thick_by_direct_absorption_percent": 0.0}, "ground_state": {"method": "r²SCAN+rVV10", "program": "dft", "energy_above_hull_meV_per_atom": 123, "magnetic_order": "none"}, "notes_on_the_results": {"notes": ["Every transition is moved up by 0.93 eV, which makes the least direct gap 5.22 eV, as in HSE06. That is also its band gap.", "The transition across r²SCAN+rVV10's least direct gap, at the zone-boundary point k = (0.5, 0, −0.5), is weak: its Kane energy 2|p|²/m is 0.09 eV, as a mean over polarisations. The first transition at that point whose mean Kane energy is 1 eV or more lies 1.05 eV higher.", "Some polarisation reaches 1 per μm at 5.22 eV, and at 5.38 eV all of them do, a spread of 0.16 eV. The first polarisation lies at 35° from c and the last at 29° from a, 88° apart.", "Up to 12 eV, the mean ε₂, smoothed by 0.1 eV, has 6 peaks, of which the lowest in energy and the most prominent are 0.55 at 5.6 eV, 1.8 at 6.4 eV, 2.8 at 7.4 eV and 2.3 at 8.0 eV.", "Spin–orbit coupling, which is left out, narrows the band gap by 0.10 eV, and may move the onsets by as much."]}, "run_times": {"this_property": ["HSE06 single point with band energies (72 atoms, 8 k-points, bands at 6 k-points): 53 s on 32 vCPUs (Intel Xeon).", "r²SCAN+rVV10 single point with independent-particle optics (72 atoms, 24 k-points, 12-point k-mesh for the optics, 261 bands, k·p interpolation between the k-points): 51 s on 16 vCPUs (AMD EPYC).", "r²SCAN+rVV10 single point with independent-particle optics (72 atoms, 24 k-points, 1 k-point for the optics, 108 empty bands): 41 s on 16 vCPUs (Intel Xeon).", "Together these used 53 vCPU-minutes."]}}